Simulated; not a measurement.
{"formula": "Mn2NiAl3", "space_group": "P4/mmm", "property": "relaxed structure and formation energy", "method": {"name": "r²SCAN", "program": "dft", "known_error": "On magnetic metals in our tests, it missed measured formation enthalpies by 0.08 eV per atom and volumes by 2% on average. Its competing phases and elements may have used any of our builds. Put on one zero, their energies agreed within 0.13 meV per atom in nine of ten, but about one magnetic run in fifty ended in another state."}, "notes": ["A learned potential took the relaxation's first steps, and DFT finished it. No distortion of lower symmetry was looked for, except any that an order of spins or orbitals brings, so the crystal may be unstable against one.", "The hull is built from a list of measured and predicted phases of these elements, in the same method. Most of those were relaxed by a learned potential and then loosely by DFT, which in a few left the potential's cell as it was.", "In our tests the cohesive energies of 22 transition metals missed by 0.4 eV per atom on average, and a compound carries its elements' errors in proportion.", "The states at the Fermi level are averaged over about 0.1 eV.", "A label such as Al1 counts that element's sites, in the structure's order.", "The formation energy is relative to antiferromagnetic δ-Mn (lower in r²SCAN than its usual form), ferromagnetic fcc Ni and fcc Al.", "Our list of phases has no other structure of this formula, so none was compared.", "r²SCAN can give a metal moments that are too large, or that the real one lacks, and can choose the wrong order.", "r²SCAN's large moments on Mn made several metals' volumes over 5% too large in our tests."], "values": {"formation_energy_eV_per_atom": -0.435, "energy_above_hull_meV_per_atom": 7, "cohesive_energy_eV_per_atom": 4.08, "band_gap_eV": 0.0, "states_at_fermi_level_per_eV_per_atom": 0.46, "unenhanced_sommerfeld_coefficient_mJ_per_K2_per_mol_of_atoms": 1.08, "density_g_per_cm3": 5.28, "volume_Å3_per_atom": 13.09, "magnetic_order": "antiferromagnetic", "kind_of_order_is_decided_in_this_method": true, "net_moment_μB_per_formula_unit": 0.0, "dimensions_of_bonding": 3, "is_polar": false, "nearest_neighbours_Å": {"Ni–Al": 2.48, "Mn–Al": 2.65}, "neighbours": {"Mn": "8 Al (4 at 2.65 and 4 at 2.66 Å) and 4 Mn at 2.79 Å [cuboctahedron]", "Ni": "8 Al at 2.48 Å and 4 Ni at 2.79 Å [distorted cuboctahedron]", "Al1": "8 Mn at 2.66 Å and 4 Al at 2.79 Å [cuboctahedron]", "Al2": "4 Ni at 2.48 Å, 4 Mn at 2.65 Å and 4 Al at 2.79 Å"}, "shortest_distances_of_other_pairs_Å": {"Mn–Ni": 3.25}, "lowest_mixture_of_other_formulas": [{"formula": "MnAl", "space_group": "P4/mmm", "share_of_atoms": 0.667, "formation_energy_eV_per_atom": -0.324, "structure_is_from": "the Materials Project"}, {"formula": "NiAl", "space_group": "Pm-3m", "share_of_atoms": 0.333, "formation_energy_eV_per_atom": -0.676, "structure_is_from": "the Materials Project"}], "energy_above_that_mixture_meV_per_atom": 7}, "structure": {"cell": {"a": 2.795, "c": 10.057}, "sites": [["Mn", "2g", 0, 0, 0.3234], ["Ni", "1a", 0, 0, 0], ["Al", "1d", 0.5, 0.5, 0.5], ["Al", "2h", 0.5, 0.5, 0.1484]], "relaxed_in": "r²SCAN", "before_relaxation": {"source": "a calculated one from the Alexandria database", "space_group": "P4/mmm", "cell": {"a": 2.776, "c": 9.979}, "sites": [["Mn", "2g", 0, 0, 0.3277], ["Ni", "1a", 0, 0, 0], ["Al", "1d", 0.5, 0.5, 0.5], ["Al", "2h", 0.5, 0.5, 0.1563]]}}, "notes_on_the_results": {"notes": ["The relaxed crystal is itself among the listed phases, one from Alexandria."]}, "run_times": {"relaxation_and_ground_state": ["The learned potential PET-OMat, first guess at the structure, which DFT may not use (6 atoms): 8 s on 4 vCPUs (Intel Xeon).", "r²SCAN single point, 15 runs: from 5 s (6 atoms, 392 k-points, light settings) to 21 s (6 atoms, 1,296 k-points, spin-polarised) on 4 vCPUs (Intel Xeon), summing to 2.9 min.", "r²SCAN single point (12 atoms, 648 k-points, spin-polarised): 15 s on 16 vCPUs (AMD EPYC).", "r²SCAN relaxation, 4 runs (spin-polarised): from 9 s (6 atoms, 484 k-points, 6 steps) to 20 s (12 atoms, 648 k-points, 6 steps) on 16 vCPUs (AMD EPYC), summing to 49 s.", "r²SCAN single point, 2 runs (12 atoms, spin-polarised, light settings): 19 s (196 k-points) and 41 s (200 k-points) on 4 vCPUs (Intel Xeon).", "r²SCAN single point with band energies (12 atoms, 648 k-points, bands at 155 k-points, spin-polarised): 12 s on 16 vCPUs (AMD EPYC).", "Together these used 36 vCPU-minutes."]}}